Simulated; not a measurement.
{"formula": "Bi4GeTe7", "space_group": "P-3m1", "property": "the gap in a hybrid that is tuned to an exact condition in this crystal", "method": {"name": "an optimally tuned hybrid, starting from the crystal as relaxed in r²SCAN+rVV10", "program": "Our DFT code; Quantum ESPRESSO 7.5 and the patched development version 8.0dev_s227 for the tuning; Wannier90 4.0.3", "run_in": "an optimally tuned hybrid", "in_general": "It is a PBE-based variant of Wing et al.'s hybrid (arXiv:2012.03278). Exact exchange has a share 1/ε∞ at long range. At short range it is tuned until removing an electron from a valence Wannier function costs its level's depth. Elements beyond Ni bring spin–orbit coupling. On 16 simple solids' measured cells, ours missed measured gaps by 0.13 eV on average, 0.4 at worst, allowing for omitted zero-point motion. Quantum ESPRESSO gives the energies, Wannier90 the function, pydefect the images' term and our DFT code the bands. Our own scripts find the share and the function's level and spread, and take spin–orbit coupling and off-mesh edges from a simpler hybrid.", "caveats": ["The real crystal has Ge and Bi partly mixed. This is an ordered model of it."]}, "notes": ["The crystal as relaxed in r²SCAN+rVV10 was calculated, with no atom moved, in a hybrid based on PBE whose share of exact exchange changes smoothly with the distance between electrons, from one value to another, and is half-way at 1.3 Å. That distance, set by a range parameter of 0.2 per bohr, is held fixed. Quantum ESPRESSO and Wannier90 tuned the share, and our DFT code gave the bands.", "The share at short range was tuned on a Wannier function of the topmost isolated valence bands (21 per formula unit), the one whose mean level was highest in a first trial. Its centre is at Te, and its spread is 6.60 Å².", "None of the solids behind this hybrid's stated error has an element beyond Ba, so its error here may be larger."], "caution": "Some of these results are doubtful; see the notes after them.", "structure": {"cell": {"a": 4.359, "c": 24.436}, "sites": [["Bi", "2d", "1/3", "2/3", 0.1523], ["Bi", "2d", "1/3", "2/3", 0.4159], ["Ge", "1a", 0, 0, 0], ["Te", "1b", 0, 0, 0.5], ["Te", "2c", 0, 0, 0.2231], ["Te", "2d", "1/3", "2/3", 0.6549], ["Te", "2d", "1/3", "2/3", 0.9329]], "relaxed_in": "r²SCAN+rVV10", "starting_structure": "a calculated one from the Materials Project"}, "values": {"band_gap_by_the_optimally_tuned_hybrid_in_eV": null, "excess_of_the_least_direct_gap_over_the_band_gap_by_the_optimally_tuned_hybrid_in_eV": null, "tuned_share_of_exact_exchange_at_short_range_in_%": 21, "spread_of_the_Wannier_function_that_it's_tuned_on_in_Å²": 6.6}, "notes_on_the_results": {"notes": ["At long range the share is 3.7%, the inverse of the electronic permittivity, which by perturbation theory in r²SCAN is 27.2, the mean of the principal values 20.3, 30.7 and 30.7. One share is a rough description of screening that differs so much by direction.", "In exact theory, taking an electron out of the highest filled level costs just that level's depth. A solid's bands are too spread out to show whether a hybrid obeys this, so it is asked of the function. In a cell of 84 atoms, with 0.03 eV added for the hole's periodic images, taking the electron out cost 0.04 eV more than the depth at a share of 17%, and within 0.01 eV of the depth at a share of 21%. A straight line through those gives the tuned share, 21.0%. An error of a tenth in the images' term would move that by 0.3 points.", "Band gap in the tuned hybrid, without spin–orbit coupling: 0.82 eV, direct, at A.", "The gap with the coupling isn't given. The coupling leaves r²SCAN with little or no gap, so this calculation can't rule out that it inverts the bands, which this hybrid would misjudge."]}, "run_times": {"this_calculation": ["Our DFT code, r²SCAN DFPT permittivity and Born charges with their ground state (12 atoms, 144 k-points, 288-point k-mesh for the density and further k-points of its own for the field's response): 7 s on one H100 GPU.", "pydefect, image-charge correction: 2 s on 4 vCPUs (AMD EPYC).", "Our DFT code, PBE-based global hybrid single point (12 atoms, 36 k-points): 47 s on 16 vCPUs (AMD EPYC).", "Our DFT code, PBE-based global hybrid single point with band energies (12 atoms, 36 k-points, bands at 5 k-points): 91 s on 16 vCPUs (AMD EPYC).", "Our DFT code, range-separated hybrid single point (12 atoms, 36 k-points): 34 s on 16 vCPUs (AMD EPYC).", "Our DFT code, r²SCAN+SOC single point with band energies (12 atoms, 36 k-points, with a search for the band edges over many further k-points): 8 s on 16 vCPUs (AMD EPYC)."]}}